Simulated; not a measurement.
{"formula": "RbCrP2O5S2", "space_group": "C2", "property": "band gap", "method": {"name": "HSE06, without phonons or spin–orbit coupling", "program": "dft", "known_error": "In our tests on 44 magnetic insulators of 3d metals, HSE06 missed the measured gap, mostly an edge of absorption, by 0.7 eV on average, and was usually too wide."}, "notes": ["The least direct gap is taken within one spin.", "HSE06's band edges were sought on its k-mesh, at points where the ground state's bands lie at or near their edges, and where its own levels pointed to a narrower gap. So a place that symmetry doesn't fix is usually taken from those bands, and is only rough.", "Excitations within a partly filled d shell can absorb light far below this gap.", "Coordinates of k are in the reciprocal axes of the conventional cell.", "The remaining notes are on the crystal's structure and ground state.", "r²SCAN can choose the wrong magnetic order, or give one to a crystal that really has none."], "caution": "The crystal's structure or ground state is in some doubt; see the notes after the results.", "structure": {"cell": {"a": 7.35, "b": 8.738, "c": 6.606, "beta": 97.34}, "sites": [["Rb", "2a", 0, 0, 0], ["Cr", "2b", 0, 0.6317, 0.5], ["P", "4c", 0.1988, 0.3065, 0.5666], ["O", "2b", 0, 0.2294, 0.5], ["O", "4c", 0.1654, 0.4696, 0.6317], ["O", "4c", 0.1873, 0.7885, 0.6093], ["S", "4c", 0.1709, 0.6741, 0.2115]], "relaxed_in": "r²SCAN", "starting_structure": "a calculated one from the Open Quantum Materials Database"}, "values": {"band_gap_eV": 3.92, "gap_type": "indirect, but nearly direct", "valence_top_at": "zone-boundary point k = (0.5, 0.5, −0.5)", "conduction_bottom_at": "near k = (0.58, 0, −0.42)", "least_direct_gap_eV": 3.94, "least_direct_gap_at": "near k = (0.47, 0, −0.4)"}, "ground_state": {"method": "r²SCAN", "program": "dft", "energy_above_hull_meV_per_atom": 46, "band_gap_eV": 2.6, "magnetic_order": "ferromagnetic", "kind_of_order_is_decided_in_this_method": false}, "notes_on_the_results": {"notes": ["Both edges belong to the majority spin.", "The remaining notes are on the crystal's structure and ground state.", "The magnetic order is undecided, since the lowest states are too close to rank with confidence.", "The gap depends on the order: in r²SCAN and on the same k-points, another state, with opposed spins and no net moment, has a gap that is 0.06 eV wider."]}, "run_times": {"this_property": ["HSE06 single point with band energies (11 atoms, 42 k-points, bands at 7 k-points, spin-polarised): 47 s on 16 vCPUs (Intel Xeon)."]}}